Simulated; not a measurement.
{"formula": "W3MoTe2Se6", "space_group": "P-6m2", "property": "second-order optical susceptibility", "method": {"name": "r²SCAN perturbation theory to third order, for the electrons at low frequency with the ions held, on the structure from r²SCAN+rVV10", "program": "The DFT code, with our own scripts for the figures over directions", "known_error": "In our tests on CdTe, ZnGeP₂, GaAs and ZnO, whose gaps in r²SCAN are under 1.5 eV, the largest entries were 1.2, 1.2, 1.35 and 3.2 times those measured with infrared light (ZnO's by Zu et al., arXiv:2304.14532), and a smaller entry was far rougher."}, "notes": ["The response has local fields but no excitons, and keeps r²SCAN's own gap, which is about 1.1 eV on its k-mesh, though a mesh can miss the band edges.", "d is half of χ⁽²⁾, in Voigt's notation with x along a and z along c. Symmetry, and Kleinman's at low frequency, gives the entries that aren't listed, and all change sign in the inverted crystal.", "A powder's d is Kurtz and Perry's root mean square over orientations, which ignores phase matching. The largest d is a size, without its sign.", "A direction in square brackets is a lattice vector's.", "The values leave out spin–orbit coupling.", "The remaining notes are on the crystal's structure and ground state.", "Without spin–orbit coupling, a narrow gap in r²SCAN+rVV10 of a compound of Sb, Te, Hg or Tl can be too wide as well as too narrow."], "caution": "The crystal's structure or ground state is in some doubt; see the notes after the results.", "structure": {"cell": {"a": 3.354, "c": 26.874}, "sites": [["W", "1a", 0, 0, 0], ["W", "2h", "1/3", "2/3", 0.2429], ["Mo", "1b", 0, 0, 0.5], ["Te", "2h", "1/3", "2/3", 0.4305], ["Se", "2g", 0, 0, 0.1816], ["Se", "2g", 0, 0, 0.3042], ["Se", "2h", "1/3", "2/3", 0.0613]], "relaxed_in": "r²SCAN+rVV10", "starting_structure": "a calculated one from the Alexandria database"}, "values": {"powder_d_pm_per_V": 2.65, "largest_d_with_pump_and_harmonic_polarised_alike_pm_per_V": 3.83, "light_polarised_for_that_d": "along [1 −1 0]", "d_pm_per_V": {"d22": 3.83}, "refractive_indices_for_light_polarised": {"across c": 4.014, "along c": 2.613}, "miller_ratio_pm_per_V": 0.002}, "ground_state": {"method": "r²SCAN+rVV10", "program": "dft", "energy_above_hull_meV_per_atom": 26, "magnetic_order": "none"}, "notes_on_the_results": {"notes": ["Miller's ratio is the powder's d over the cube of the mean linear susceptibility. The run bounds its own numerical error at 0.02 pm/V in an entry of d.", "The remaining notes are on the crystal's structure and ground state.", "Learned potentials relaxed some other structures of this formula and put them higher, and DFT didn't calculate them, so one may still be lower."]}, "run_times": {"this_property": ["r²SCAN DFPT Raman tensors and χ⁽²⁾ with their ground state (12 atoms, 49 k-points, 288-point k-mesh for the density and further k-points of its own for the field's response): 24 min on 16 vCPUs (Intel Xeon)."]}}